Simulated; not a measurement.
{"formula": "Ag", "space_group": "P6_3/mmc", "property": "Seebeck coefficient against doping and temperature", "of": {"carriers": "electrons"}, "method": {"name": "Boltzmann equation at a constant relaxation time, on HSE06's bands with spin–orbit coupling, as our own script fitted them to its levels and r²SCAN's", "program": "The DFT code and BoltzTraP2 26.3.1", "known_error": "In our tests on five undoped semimetals at 300 K, it had the wrong sign in two, and missed the measured coefficients by 8 to 79 μV/K, while it gave another, Fe₂VAl, a false gap of about 1 eV. In later tests with the DFT code on ScAs and WSi₂, whose bands overlap by over 1 eV, it had the right signs, and missed their small coefficients by up to 7 μV/K. Our only test on a doped crystal whose bands overlap by over 0.1 eV in r²SCAN was Cu₃SbSe₄, which is really a semiconductor, and there it missed measured coefficients by up to 370 μV/K."}, "notes": ["Each mass is that of one parabolic band with as many electrons and the same conductivity or Seebeck coefficient. Those are of the electrons alone, and count the undoped crystal's own among them. The Seebeck mass is null where no such band was found.", "The values without an axis are for grains of all orientations side by side.", "While one sign of carrier conducts, the coefficient depends on how the relaxation time changes with energy, and not on its length. The second set of values has scattering in proportion to the density of states, which in doped crystals missed measurements by more, nearly always falling short, and sometimes had the wrong sign. Among undoped semimetals it had the measured sign in CoSi, NbP, NbAs, TaAs and ScAs, but on r²SCAN's bands not in Fe₂VAl.", "Doping only moves the Fermi level in the static crystal's bands, which is crude at 10²¹ per cm³. Phonon drag and polarons are left out, and whether the crystal can be so doped or so heated isn't calculated."], "caution": "Some of these results are doubtful; see the notes after them.", "values": {"seebeck_coefficient_microvolt_per_K": null}, "structure": {"cell": {"a": 2.898, "c": 4.764}, "sites": [["Ag", "2c", "1/3", "2/3", 0.25]], "relaxed_in": "r²SCAN", "starting_structure": "a measured one from the Crystallography Open Database"}, "ground_state": {"method": "r²SCAN", "program": "dft", "energy_above_hull_meV_per_atom": 4, "magnetic_order": "none"}, "notes_on_the_results": {"notes": ["The fit to HSE06's levels misses by more than our check allows. The interpolation misses further points by about 47 meV and puts a band edge 751 meV beyond every calculated level, which is more than our check allows. So the figures are only a guide, and aren't counted as this crystal's values.", "The bands are r²SCAN's, corrected by a fit to HSE06's own levels at 84 k-points. Near the edges the fit misses a point that is left out of it by about 208 meV, on average.", "The bands have an overlap of 9.07 eV, against an overlap of 7.32 eV in r²SCAN with spin–orbit coupling. A narrow gap or an overlap can change much with the method, and these results with it.", "Within 0.3 eV of their bottom, the conduction bands have minima at A (one valley). Valleys with a barrier of under 15 meV between them count as one.", "BoltzTraP2 interpolated the bands from 605 k-points that symmetry leaves distinct, and misses further points in and around the overlap by about 47 meV.", "If the real crystal has a gap, even HSE06 may leave it too narrow or closed, since the structure was relaxed without one, which can move the bonds that set it.", "The undoped crystal's own electrons and holes change the coefficient by 10 μV/K or more up to 10²¹ per cm³ at 300 K, up to 10²¹ at 600 K and up to 10²¹ at 900 K, and the second set's often at heavier doping and lower temperature too. Those values hang on the overlap, and on giving electrons and holes the same relaxation time.", "The undoped values hang on the overlap, and the coefficient above all on the assumption that electrons and holes have the same relaxation time.", "The highest power factor is sought among the dopings of 10¹⁷ to 10²¹ per cm³ that give the coefficient the carriers' own sign, and leave the Fermi level within 0.5 eV of the overlap. At 300, 600 and 900 K it is still rising at one of those limits. At 300, 600 and 900 K its coefficient is under 100 μV/K in size, so the carriers' own conduction of heat would leave a poor thermoelectric.", "The remaining notes are on the crystal's structure and ground state.", "r²SCAN puts another form of this element lower, and its energy above the hull is measured from that."]}, "run_times": {"this_property": ["r²SCAN+SOC single point with band energies, 6 runs (2 atoms, 1,764 k-points): from 9 s (bands at 38 k-points) to 29 s (bands at 105 k-points) on 4 vCPUs, summing to 1.9 min.", "Gaussian-process model of a hybrid's correction to the bands, 4 runs: 1 s each on 4 vCPUs (AMD EPYC), summing to 4 s.", "HSE06+SOC single point with band energies, 3 runs (2 atoms, 245 k-points, light settings): from 73 s (bands at 12 k-points) to 2.5 min (bands at 28 k-points) on 16 vCPUs (AMD EPYC), summing to 5.4 min.", "BoltzTraP2, band interpolation and Boltzmann transport (2 atoms, 12 bands, 605 irreducible k-points): 26 s on 4 vCPUs (AMD EPYC).", "BoltzTraP2, band interpolation and search for valleys (2 atoms, 12 bands, 605 irreducible k-points): 11 s on 4 vCPUs (AMD EPYC).", "Together these used 97 vCPU-minutes."]}}